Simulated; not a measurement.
{"formula": "C12H10Br2HgN2", "space_group": "P-1", "property": "Bader charges", "method": {"name": "r²SCAN+rVV10, with Bader's analysis of the density", "program": "our DFT code", "known_error": "In our tests on over 100 crystals, our DFT code's and VASP's mean charges of an element differed by 0.01 e in the median, and by about 0.3 e at most, in perchlorates, where our DFT code's match a calculation with all the electrons."}, "notes": ["Sites are numbered by element in the order of the structure's list, and are given only where an element's atoms differ by 0.05 e or more.", "A Bader charge is not an oxidation state: in a salt it's usually smaller, and in an alloy it also counts how the atoms share the space.", "Our own script averages the atoms' charges, and gives any maximum of the density on a bond between two like atoms of a non-metal or metalloid to those atoms.", "The values leave out spin–orbit coupling.", "The remaining notes are on the crystal's structure and ground state.", "In a crystal of molecules, the gap in r²SCAN+rVV10 was typically 35 to 45% narrower than by G₀W₀ in our tests."], "structure": {"cell": {"a": 7.873, "b": 8.787, "c": 10.069, "alpha": 107.06, "beta": 101.91, "gamma": 99.59}, "sites": [["N", "2i", 0.1939, 0.2297, 0.1068], ["N", "2i", 0.2918, 0.0128, 0.8894], ["H", "2i", 0.066, 0.37, 0.4083], ["H", "2i", 0.0991, 0.0963, 0.422], ["H", "2i", 0.1295, 0.4466, 0.2016], ["H", "2i", 0.1881, 0.9077, 0.2225], ["H", "2i", 0.2551, 0.848, 0.9999], ["H", "2i", 0.3143, 0.073, 0.6566], ["H", "2i", 0.3492, 0.7052, 0.858], ["H", "2i", 0.3659, 0.8858, 0.438], ["H", "2i", 0.3988, 0.5238, 0.6439], ["H", "2i", 0.4093, 0.6133, 0.4308], ["Hg", "2i", 0.2793, 0.3039, 0.9216], ["C", "2i", 0.1077, 0.2855, 0.3264], ["C", "2i", 0.1261, 0.1336, 0.3334], ["C", "2i", 0.1427, 0.329, 0.2107], ["C", "2i", 0.176, 0.0291, 0.2235], ["C", "2i", 0.2093, 0.0812, 0.1113], ["C", "2i", 0.256, 0.97, 0.9935], ["C", "2i", 0.3287, 0.9033, 0.7721], ["C", "2i", 0.3351, 0.9531, 0.653], ["C", "2i", 0.3536, 0.7477, 0.7677], ["C", "2i", 0.3639, 0.8484, 0.5311], ["C", "2i", 0.3831, 0.6446, 0.6458], ["C", "2i", 0.3883, 0.6943, 0.5271], ["Br", "2i", 0.0628, 0.3157, 0.6994], ["Br", "2i", 0.3873, 0.6356, 0.1228]], "relaxed_in": "r²SCAN+rVV10", "starting_structure": "a measured one from the Crystallography Open Database"}, "values": {"mean_charges_e": {"N": -1.31, "H": 0.09, "Hg": 0.81, "C": 0.16, "Br": -0.51}, "charges_of_unlike_sites_e": {"H1": 0.1, "H2": 0.1, "H3": 0.12, "H4": 0.11, "H5": 0.11, "H6": 0.07, "H7": 0.07, "H8": 0.06, "H9": 0.07, "H10": 0.06, "C1": -0.01, "C2": -0.01, "C3": 0.54, "C4": -0.02, "C5": 0.53, "C6": 0.7, "C7": 0.39, "C8": -0.03, "C9": -0.04, "C10": -0.02, "C11": -0.03, "C12": -0.04}, "mean_basin_volumes_Å3": {"N": 13.2, "H": 6.2, "Hg": 22.7, "C": 10.4, "Br": 38.2}}, "ground_state": {"method": "r²SCAN+rVV10", "program": "our DFT code", "energy_above_hull_meV_per_atom": 246, "magnetic_order": "none"}, "run_times": {"this_property": ["Our DFT code, r²SCAN+rVV10 single point with Bader charges (54 atoms, 80 k-points): 59 s on 16 vCPUs (Intel Xeon)."]}}